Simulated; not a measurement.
{"formula": "Ti2V3W2", "space_group": "R-3m", "property": "magnetic ground state among collinear orders", "method": {"name": "r²SCAN", "program": "dft", "known_error": "On metals of V to Ni other than oxides and halides in our tests, it told rightly whether a magnet has a net moment or is an antiferromagnet in 82 of 96, made strong magnets' net moments 14% too large on average, and gave moments to 13 of 22 that have no magnetic order. Its competing phases and elements may have used any of our builds. Put on one zero, their energies agreed within 0.13 meV per atom in nine of ten, but about one magnetic run in fifty ended in another state."}, "notes": ["The moments are spins alone, and a site's is that within a sphere whose radius is about 0.4 of its atom's shortest bond.", "A label such as V2 counts that element's sites, in the structure's order.", "The values with spin–orbit coupling rest on a further run, with no atom moved and the spins started along c. All the others leave it out.", "Plain r²SCAN's moments in the antiferromagnetic metals that we tested were about right where the measured ones are large, but 1 to 2 μB too high where those are about 2 μB or less. Plain r²SCAN also gives moments, small or large, to many metals that have no magnetic order.", "r²SCAN's large moments on V made several metals' volumes over 5% too large in our tests."], "caution": "Some of these results are doubtful; see the notes after them.", "structure": {"cell": {"a": 4.398, "c": 19.078}, "sites": [["Ti", "6c", 0, 0, 0.425], ["V", "3a", 0, 0, 0], ["V", "6c", 0, 0, 0.2866], ["W", "6c", 0, 0, 0.1432]], "relaxed_in": "r²SCAN", "starting_structure": "a calculated one from the Alexandria database"}, "values": {"magnetic_order": "antiferromagnetic", "kind_of_order_is_decided_in_this_method": true, "net_moment_μB_per_formula_unit": 0.0, "site_moments_μB": {"Ti": [0.06, -0.06], "V2": [1.56, -1.56], "W": [0.09, -0.09]}, "with_spin_orbit": {"sizes_of_spin_moments_μB": {"V": {"from": 0.0, "to": 1.56}}}, "without_it_on_the_same_k_points": {"sizes_of_spin_moments_μB": {"V": {"from": 0.0, "to": 1.56}}}, "list_of_orders": [{"order": "spins opposed in none of the Ti–V2 pairs at 2.67 Å, all of the V1–V2 pairs at 2.71 Å, none of the Ti–Ti pairs at 2.90 Å, none of the V2–V2 pairs at 3.15 Å and none at 5.20 Å (0.6 μB on Ti and 1.2 to 1.6 μB on V)", "energy_meV_per_magnetic_atom": 0}, {"order": "spins opposed in none of the Ti–V2 pairs at 2.67 Å, all of the V1–V2 pairs at 2.71 Å, all of the Ti–Ti pairs at 2.90 Å, none of the V2–V2 pairs at 3.15 Å and all at 5.20 Å (0.5 μB on Ti and 1.3 to 1.6 μB on V)", "energy_meV_per_magnetic_atom": 1.5}, {"order": "the ground state's order (spins opposed in all of the V2–V2 pairs at 3.15 Å and none at 5.20 Å)", "energy_meV_per_magnetic_atom": 1.8}]}, "ground_state": {"method": "r²SCAN", "program": "dft", "energy_above_hull_meV_per_atom": 33}, "notes_on_the_results": {"notes": ["By their coarse meshes of k-points, the list's energies can be several meV off.", "Spins are opposed in all of the V2–V2 pairs at 3.10 Å and in none at 4.40 Å. The spins form (001) layers 1.8 to 4.6 Å apart, two up and two down.", "This is the lowest state found from 24 collinear starts. The list's distances and energies, per magnetic atom, are from rougher runs with fewer k-points, on the structure relaxed from parallel spins. With the two compared states relaxed and with the full k-points, this state lies 10.7 meV per magnetic atom below the state that parallel spins led to. The order that is lowest in the list ends 10.7 meV per magnetic atom above this one. Some spins of a parallel start turned over by themselves, so there is no relaxed parallel state to compare with. The list leaves out further states, from +26 up. The atoms that count as magnetic here are 2/3 of the V.", "By our own fit to the orders' energies, the couplings compete. So a non-collinear order, which this search leaves out, may be lower."]}}